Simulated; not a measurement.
{"formula": "Gd2Zn(SO4)2(TeO3)2", "space_group": "P-1", "property": "vacancy", "of": {"defect": "Gd vacancy", "ends_as": "Zn on Gd's site beside a vacancy of Zn", "charge": 0}, "method": {"name": "r²SCAN supercell, relaxed in a fixed cell", "program": "dft", "known_error": "In 25 pure metals the vacancy's energy was 0.3 eV from the measured one on average and up to 1.1 eV off, and five vacancies other than O's in compounds with a gap were 0.2 to 1.1 eV too low; no alloy or metallic compound was checked, and of magnetic compounds only two oxides, whose O vacancies were 0.3 and 0.9 eV too high."}, "notes": ["It is in a ferromagnetic supercell of 105 atoms that repeats every 10.9 Å.", "In the compound the chemical potential of Gd is at most its element's, and wherever it is lower, the vacancy costs less by as much.", "Only the neutral defect was calculated, though in a crystal with a gap a charged one may cost less.", "The values leave out spin–orbit coupling.", "The remaining notes are on the crystal's structure and ground state.", "The gap in r²SCAN is typically 20 to 30% too narrow, by our tests.", "With spin–orbit coupling a gap in r²SCAN is usually too narrow, so it needn't be nearer the real one than the gap without.", "r²SCAN can choose the wrong magnetic order, or give one to a crystal that really has none."], "caution": "Some of these results are doubtful; see the notes after them.", "values": {"formation_energy_with_its_atom_put_in_its_element_eV": 15.11, "the_same_with_no_atom_moved_eV": 16.57, "element_as": "ferromagnetic hcp Gd (space group P6_3/mmc)", "change_of_net_moment_muB": null}, "structure": {"cell": {"a": 5.286, "b": 7.879, "c": 8.147, "alpha": 64.13, "beta": 73.21, "gamma": 85.59}, "sites": [["Gd", "2i", 0.0813, 0.2516, 0.5167], ["Zn", "1a", 0, 0, 0], ["Te", "2i", 0.4837, 0.7293, 0.1587], ["S", "2i", 0.2363, 0.7526, 0.7522], ["O", "2i", 0.1057, 0.5912, 0.7567], ["O", "2i", 0.1281, 0.7721, 0.9303], ["O", "2i", 0.1798, 0.9218, 0.589], ["O", "2i", 0.2503, 0.924, 0.1638], ["O", "2i", 0.253, 0.5627, 0.3921], ["O", "2i", 0.2801, 0.1923, 0.7512], ["O", "2i", 0.4764, 0.2688, 0.281]], "relaxed_in": "r²SCAN", "starting_structure": "a calculated one from the Materials Project"}, "ground_state": {"method": "r²SCAN", "program": "dft", "energy_above_hull_meV_per_atom": 0, "magnetic_order": "ferromagnetic", "kind_of_order_is_decided_in_this_method": false}, "notes_on_the_results": {"notes": ["Relaxing moves the nearest atoms: 8 O by between 0.49 Å inwards and 0.68 Å outwards. One Zn atom moves into the empty site and leaves its own, so the defect is an antisite beside a vacancy of Zn. The distances that shorten by 0.4 Å or more, to under 3.6 Å, are 1 O–Te from 2.92 to 1.90 Å, 1 O–Zn from 4.89 to 2.06 Å, 1 O–Zn from 5.75 to 2.06 Å, 1 O–Zn from 5.16 to 2.09 Å, 1 O–Zn from 4.00 to 2.17 Å, 1 Te–Te from 3.89 to 3.34 Å and 12 more, which may include new bonds.", "The vacancy puts spin on anions, and its direction against the crystal's spins wasn't searched, so its moment is unsure. The crystal's gap in r²SCAN is 4.35 eV, and the vacancy leaves 1.0 empty states in it, about 0.7 eV above the valence band, and 2.0 empty states in it, about 1.1 eV above the valence band. Further empty levels lie down to about 0.3 eV under the conduction band.", "Many real oxides, nitrides and halides trap a hole on one or two anions beside a cation's vacancy, and a functional without exact exchange tends to spread it. So such a vacancy's empty levels may lie much deeper in the gap, and nothing here shows that it is a shallow acceptor.", "A learned potential (PET-OMat) gave DFT its first guess. It also pushed the atoms around this vacancy to look for other minima, and the lowest that it reached in that way led DFT to the same energy as another starting structure. Eight further starting structures for DFT had a new bond between two of the vacancy's anions, or one anion moved into the empty site. Those gave no clearly lower form. The potential also relaxed nearby atoms of other elements into the empty site. Only its lowest result was a further starting structure for DFT, with one Zn moved in from 3.5 Å away. That led to the lowest form, in which that Zn ends 0.5 Å from the site. No run began with a new bond between the anions around the site that the Zn left, which might lower the form with the moved Zn. A form with the site still empty could persist behind a barrier, which wasn't calculated. Such a search can miss a still lower form. Also relaxed: the same site from a starting structure with bonded anions, 0.44 eV higher (its largest move is O's 1.19 Å and its shortest new contact is O–O at 1.33 Å); the same site from its first guess, 0.59 eV higher (its largest move is O's 0.34 Å); the same site from a starting structure with an anion in the empty site, 1.15 eV higher (its largest move is O's 2.99 Å and its shortest new contact is O–S at 1.48 Å); the same site from a starting structure with an anion in the empty site, 1.40 eV higher; the same site from a starting structure with an anion in the empty site, 1.51 eV higher; the same site from a starting structure with an anion in the empty site, 1.77 eV higher. Part of that comparison is only on the relaxation's coarser k-points.", "The remaining notes are on the crystal's structure and ground state.", "The magnetic order is undecided, since the lowest states are too close to rank with confidence."]}, "run_times": {"this_property": ["The learned potential PET-OMat, relaxations of a supercell with a vacancy (104 atoms, 1 defect position): 2.6 min on 16 vCPUs (Intel Xeon).", "r²SCAN relaxation in a fixed cell, 11 runs (104 atoms, 4 k-points, spin-polarised): from 2.9 min (13 steps) to 8.5 min (23 steps) on 16 vCPUs, summing to 51 min.", "r²SCAN single point, 10 runs (spin-polarised): from 17 s (21 atoms, 60 k-points) to 2.2 min (104 atoms, 4 k-points) on 16 vCPUs, summing to 12 min.", "r²SCAN single point (21 atoms, 20 k-points, spin-polarised): 52 s on 4 vCPUs (Intel Xeon).", "r²SCAN relaxation in a fixed cell, 3 runs (4 k-points, spin-polarised): from 1.9 min (105 atoms, 7 steps) to 4.8 min (104 atoms, 15 steps) on 16 vCPUs (Intel Xeon), summing to 11 min.", "r²SCAN single point, 2 runs (104 atoms, 4 k-points, spin-polarised): 3.8 to 4.2 min each on 4 vCPUs (Intel Xeon).", "r²SCAN single point (104 atoms, 12 k-points, spin-polarised): 3.7 min on 16 vCPUs (Intel Xeon).", "Together these used 22 vCPU-hours.", "Its runs, timed or not, include those on the perfect crystal, but not any shared ones behind its element's energy.", "Besides those, the learned potential PET-OMat, relaxations with an atom of another element moved into the empty site: 19 min on 16 vCPUs (AMD EPYC), for 64 vacancies at once."]}}